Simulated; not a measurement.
{"formula": "Pd6SiSb2", "space_group": "P-62m", "property": "electric field gradients and quadrupole couplings", "method": {"name": "r²SCAN", "program": "our DFT code", "known_error": "In our tests on 74 crystals, 83 quadrupole couplings of various elements lay typically 10% from the measured ones, and within 25% four times in five, though small ones can be far off."}, "notes": ["The gradients are for atoms at rest. Vzz is the tensor's principal value of largest size. A coupling is the size of eQVzz/h, for the isotope's tabulated quadrupole moment Q (Stone, IAEA, INDC(NDS)-0833, 2021). A site's number counts its element's sites in the structure's order.", "Spin–orbit coupling is left out, which can move the gradients at and beside Sb. In our tests it moved some heavy elements' by next to nothing, and Bi's in Bi₂Se₃ by over half."], "caution": "Some of these results are doubtful; see the notes after them.", "values": {"sites": {"Pd1": {"Vzz_1e21_V_per_m2": -0.44, "asymmetry": 0.37, "isotope": "105Pd", "quadrupole_coupling_size_MHz": 7.06, "highest_NQR_line_MHz": 2.06}, "Pd2": {"Vzz_1e21_V_per_m2": -5.11, "asymmetry": 0.41, "isotope": "105Pd", "quadrupole_coupling_size_MHz": 81.6, "highest_NQR_line_MHz": 23.8}, "Si": {"Vzz_1e21_V_per_m2": -1.17, "asymmetry": 0.0}, "Sb": {"Vzz_1e21_V_per_m2": 11.9, "asymmetry": 0.0, "Vzz_axis": "along c", "isotope": "121Sb", "quadrupole_coupling_size_MHz": 157, "highest_NQR_line_MHz": 47.0}}}, "structure": {"cell": {"a": 6.944, "c": 3.549}, "sites": [["Pd", "3f", 0.3748, 0, 0], ["Pd", "3g", 0.7552, 0, 0.5], ["Si", "1a", 0, 0, 0], ["Sb", "2d", "1/3", "2/3", 0.5]], "relaxed_in": "r²SCAN", "starting_structure": "a calculated one from the Open Quantum Materials Database"}, "ground_state": {"method": "r²SCAN", "program": "our DFT code", "energy_above_hull_meV_per_atom": 0, "magnetic_order": "none"}, "notes_on_the_results": {"notes": ["By Löwdin's projections, Sb's p orbital along the axis of Vzz holds 1.05 electrons, and the two across it 1.16 each on average. These counts move charge from anions to cations, so they compare only between sites with like neighbours, and to about 0.03 electron. In our tests an imbalance of under 0.2 electron followed the gradient poorly.", "The gradient at Pd1 and Pd2 is what is left of large parts that cancel. In our repeats of gradients over 0.3 × 10²¹ V/m² that passed our other checks, our DFT code's and VASP's sizes differed by over a quarter at 3 of 36 sites of Pd and 12 of 55 of Pt.", "At Pd1, Pd2 and Si, a coarser mesh of k-points may change the gradient by up to a quarter, or by 0.04 × 10²¹ V/m² where it is small."]}, "run_times": {"this_property": ["Our DFT code, r²SCAN single point with electric field gradients (9 atoms, 3,312 k-points): 20 s on 16 vCPUs (AMD EPYC).", "Our DFT code, r²SCAN single point with electric field gradients (9 atoms, 1,458 k-points): 21 s on 4 vCPUs (AMD EPYC).", "Our DFT code, r²SCAN single point (9 atoms, 686 k-points): 32 s on 4 vCPUs (AMD EPYC).", "Together these used 8.9 vCPU-minutes."]}}